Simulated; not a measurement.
{"formula": "Y3Rh3Ga8", "space_group": "Immm", "property": "Bader charges", "method": {"name": "r²SCAN, with Bader's analysis of the density", "program": "our DFT code", "known_error": "In our tests on over 100 crystals, our DFT code's and VASP's mean charges of an element differed by 0.01 e in the median, and by about 0.3 e at most, in perchlorates, where our DFT code's match a calculation with all the electrons."}, "notes": ["Sites are numbered by element in the order of the structure's list, and are given only where an element's atoms differ by 0.05 e or more.", "A Bader charge is not an oxidation state: in a salt it's usually smaller, and in an alloy it also counts how the atoms share the space.", "Our own script averages the atoms' charges, and gives any maximum of the density on a bond between two like atoms of a non-metal or metalloid to those atoms.", "Electrons between the atoms, as in an electride, count as an atom's unless the density has a maximum there."], "values": {"mean_charges_e": {"Y": 1.69, "Rh": -1.0, "Ga": -0.26}, "charges_of_unlike_sites_e": {"Rh1": -0.89, "Rh2": -1.05, "Ga1": -0.1, "Ga2": -0.42}, "mean_basin_volumes_Å3": {"Y": 15.5, "Rh": 19.8, "Ga": 18.0}}, "structure": {"cell": {"a": 4.171, "b": 9.724, "c": 12.303}, "sites": [["Y", "2a", 0, 0, 0], ["Y", "4i", 0, 0, 0.3285], ["Rh", "2d", 0.5, 0, 0.5], ["Rh", "4h", 0, 0.2236, 0.5], ["Ga", "8l", 0, 0.2832, 0.122], ["Ga", "8l", 0, 0.3688, 0.3297]], "relaxed_in": "r²SCAN", "starting_structure": "a calculated one from the Materials Project"}, "ground_state": {"method": "r²SCAN", "program": "our DFT code", "energy_above_hull_meV_per_atom": 43, "magnetic_order": "none"}, "run_times": {"this_property": ["Our DFT code, r²SCAN single point with Bader charges (14 atoms, 375 k-points): 18 s on 16 vCPUs (AMD EPYC)."]}}